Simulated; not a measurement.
{"formula": "TlInO3", "space_group": "R-3", "property": "effective masses", "method": {"name": "r²SCAN without spin–orbit coupling or phonons, as the bare bands' conductivity masses, averaged over each edge's carriers at 300 K", "program": "The DFT code and BoltzTraP2 26.3.1"}, "notes": ["A carrier's mass is the harmonic mean over directions.", "The distance to the next band is the least at one k-point, among the states within 0.1 eV of the edge.", "Spin–orbit coupling on its heavy atoms can change the masses markedly.", "Coordinates of k are in the reciprocal axes of the conventional cell.", "The remaining notes are on the crystal's structure and ground state.", "The gap of an oxide of Zn, Cd, In or tetravalent Sn in r²SCAN is often half the real one."], "caution": "Some of these results are doubtful; see the notes after them.", "values": {"electron_mass_mₑ": 0.12, "electron_masses_by_direction_mₑ": {"in the ab plane": 0.12, "along c": 0.11}, "electron_density_of_states_mass_mₑ": 0.11, "effective_density_of_conduction_states_at_300_K_per_cm3": 9.2e+17, "conduction_bottom_at": "Γ", "distance_to_the_next_conduction_band_eV": 3.53, "hole_mass_mₑ": 3.7, "hole_masses_by_direction_mₑ": {"in the ab plane": 4.1, "along c": 3.0}, "hole_density_of_states_mass_mₑ": 13, "effective_density_of_valence_states_at_300_K_per_cm3": 1.2e+21, "valence_top_at": "near k = (0.13, −0.1, 0.33)", "distance_to_the_next_valence_band_eV": 0.0}, "structure": {"cell": {"a": 5.637, "c": 14.768}, "sites": [["Tl", "6c", 0, 0, 0.1352], ["In", "6c", 0, 0, 0.3538], ["O", "18f", 0.0132, 0.3013, 0.2523]], "relaxed_in": "r²SCAN", "starting_structure": "a calculated one from the Open Quantum Materials Database"}, "ground_state": {"method": "r²SCAN", "program": "dft", "energy_above_hull_meV_per_atom": 25, "magnetic_order": "none"}, "notes_on_the_results": {"notes": ["The valence band comes within 0.02 eV of its top at Γ too.", "The gap of these bands, 0.40 eV, is well under HSE06's with spin–orbit coupling, 1.21, so a light band's mass is probably too light."], "on_the_method": {"known_error": "We have no test on bands as narrow as its holes', whose masses depend strongly on the functional, and whose real carriers often hop as small polarons."}}, "run_times": {"this_property": ["r²SCAN single point with band energies, 2 runs (10 atoms, 196 k-points): 9 s (bands at 1 k-point) and 15 s (bands at 74 k-points) on 4 vCPUs (Intel Xeon).", "r²SCAN single point with band energies, 4 runs (10 atoms, 196 k-points): from 11 s to 20 s (both of those: bands at 320 k-points) on 16 vCPUs (Intel Xeon), summing to 64 s.", "BoltzTraP2, band interpolation and Boltzmann transport (10 atoms, 7 bands, 602 irreducible k-points): 7 s on 4 vCPUs (AMD EPYC).", "Together these used 19 vCPU-minutes."]}}